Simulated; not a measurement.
{"formula": "HfZrPd2", "space_group": "Amm2", "property": "electric field gradients and quadrupole couplings", "method": {"name": "r²SCAN", "program": "our DFT code", "known_error": "In our tests on 74 crystals, 83 quadrupole couplings of various elements lay typically 10% from the measured ones, and within 25% four times in five, though small ones can be far off."}, "notes": ["The gradients are for atoms at rest. Vzz is the tensor's principal value of largest size. A coupling is the size of eQVzz/h, for the isotope's tabulated quadrupole moment Q (Stone, IAEA, INDC(NDS)-0833, 2021). A site's number counts its element's sites in the structure's order.", "Spin–orbit coupling is left out, which can move the gradients at and beside Hf. In our tests it moved some heavy elements' by next to nothing, and Bi's in Bi₂Se₃ by over half."], "caution": "Some of these results are doubtful; see the notes after them.", "values": {"sites": {"Hf": {"Vzz_1e21_V_per_m2": 3.36, "asymmetry": 0.79, "Vzz_axis": "along b", "isotope": "177Hf", "quadrupole_coupling_size_MHz": 274, "highest_NQR_line_MHz": 54.7}, "Zr": {"Vzz_1e21_V_per_m2": 2.27, "asymmetry": 0.48, "isotope": "91Zr", "quadrupole_coupling_size_MHz": 9.66, "highest_NQR_line_MHz": 2.78}, "Pd1": {"Vzz_1e21_V_per_m2": 9.92, "asymmetry": 0.48, "isotope": "105Pd", "quadrupole_coupling_size_MHz": 158, "highest_NQR_line_MHz": 45.6}, "Pd2": {"Vzz_1e21_V_per_m2": 9.74, "asymmetry": 0.31, "isotope": "105Pd", "quadrupole_coupling_size_MHz": 155, "highest_NQR_line_MHz": 45.8}}}, "structure": {"cell": {"a": 4.345, "b": 3.331, "c": 10.359}, "sites": [["Hf", "2a", 0, 0, 0], ["Zr", "2b", 0.5, 0, 0.2827], ["Pd", "2a", 0, 0, 0.73], ["Pd", "2b", 0.5, 0, 0.5516]], "relaxed_in": "r²SCAN", "starting_structure": "a calculated one from the Open Quantum Materials Database"}, "ground_state": {"method": "r²SCAN", "program": "our DFT code", "energy_above_hull_meV_per_atom": 0, "magnetic_order": "none"}, "notes_on_the_results": {"notes": ["The gradient at Pd1 and Pd2 is what is left of large parts that cancel. In our repeats of gradients over 0.3 × 10²¹ V/m² that passed our other checks, our DFT code's and VASP's sizes differed by over a quarter at 3 of 36 sites of Pd and 12 of 55 of Pt.", "At Zr, Pd1 and Pd2, a coarser mesh of k-points may change the gradient by up to a quarter, or by 0.04 × 10²¹ V/m² where it is small."]}, "run_times": {"this_property": ["Our DFT code, r²SCAN single point with electric field gradients, 2 runs (4 atoms): 25 s (5,346 k-points) and 50 s (13,824 k-points) on 16 vCPUs (AMD EPYC)."]}}